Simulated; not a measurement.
{"fragment": "CNH", "formula": "CHN", "face": "NiSi₂(111)", "about": "Part of a network of reactions for the thermal atomic layer deposition of NiSi2 on itself. The slab was cut from the crystal at rev-vdW-DF2's lattice (a = 5.437 Å), and is 10.9 Å thick, with its lowest 50% of atoms held and Si outermost. In rev-vdW-DF2 it had the lowest surface energy of 18 endings of 9 low-index faces that aren't polar, each in its smallest cell, at chemical potentials midway between those of the film's equilibria with its two neighbouring solids. In rev-vdW-DF2's tests of this slab with Cl, CO and an adatom, a finer k-mesh than the energies' moved an energy of adsorption by up to 0.02 eV (2.5%), a wider cell (where the site was the same) by 0.009 eV (1.1%), and more held layers by 0.01 eV (1.2%), where the percentages are of those energies' mean size.", "method": "Plane-wave PAW DFT. rev-vdW-DF2 made the structures and vibrations, from starts that learned potentials proposed, and r²SCAN+rVV10, optB88-vdW and RPBE are single points on those structures. optB88-vdW is close kin to rev-vdW-DF2, so their agreement shows little, and RPBE has no dispersion, so it binds large fragments too weakly. A star marks what is adsorbed. Each fragment is alone in its cell on a clean face, where a film that grows is crowded and rough. Energies are electronic, with no zero-point energy unless they say so. The slab is Ni36Si72, with its lowest 54 atoms held, in a cell of 1.15 nm² by 27.5 Å, with a dipole correction. Its k-mesh is 2×2 shifted for structures and 3×3 shifted for energies, which are extrapolated from a Gaussian smearing of 0.2 eV. Each energy had a search for lower electronic states. rev-vdW-DF2's also tested for a magnet, and the other methods have spin only where it found one. Free molecules and solids were relaxed in rev-vdW-DF2 too, in cells and meshes of their own, and each method has one cutoff for them and the slab. Atoms count as bonded within 1.22 times the sum of their covalent radii plus 0.1 Å, and hollows of different stacking aren't told apart. Wavenumbers are with the slab held still, so by the reduced mass the stretch of a bond to one of its atoms is too low, by up to about half where that atom is much the lighter.", "search": "The learned potential PET-MAD relaxed 40 starts, which were made by docking it at random sites. It then tried 16 changes to the lowest. Another learned potential relaxed 96 more starts. DFT relaxed 3 of the proposed structures.", "known_errors": ["Against 9 binding energies of H, O and small molecules on Ru, Rh and Ir, derived from measurements, the mean absolute error was 0.33 eV (29% of the mean size) in rev-vdW-DF2, 0.49 (43%) in r²SCAN+rVV10, 0.33 (29%) in optB88-vdW and 0.29 (25%) in RPBE. In rev-vdW-DF2, all of them were too strong. RPBE's error is mostly that of NH₃ and two alkanes, which it binds too weakly or not at all. In rev-vdW-DF2, 7 differences between them of over 0.2 eV (0.61 on average) were 25% off, and 100% had the right sign. So rev-vdW-DF2 missed our pass mark (0.2 eV and 25%, with differences under 50% off and 85% right in sign). Trends between faces are barely tested. No measured case had a halogen, a precursor or a large ligand, or was on Mo or a compound.", "A random 75 early fragments were searched again, about three times as hard and from another seed. In rev-vdW-DF2 that found a state over 0.1 eV lower (3% of a mean formation energy) in 6 of them, by at most 0.8 eV. The larger ones among them had had about 50 to 65 starts on PET-MAD, where later ones have 112."], "formation_energy_eV": {"reaction": "CH4(g) + NH3(g) → CNH* + 3 H2(g)", "rev-vdW-DF2": 2.61, "r²SCAN+rVV10": 2.96, "optB88-vdW": 2.53, "RPBE": 3.21, "range": "0.68 eV, 24% of their mean size (0.43 eV without RPBE)", "signs": "agree"}, "in_rev-vdW-DF2": {"bonded": "C to 1 Ni and 2 Si; N to 1 Si", "bonds_to_the_slab_Å": {"C1–Si(s)": [1.99, 1.99], "C1–Ni(s)": [1.99], "N2–Si(s)": [1.77]}, "own_bonds_Å": {"C1–N2": 1.42, "N2–H3": 1.02}, "bader_charge_e": -1.89, "bader_charges_e": {"C1": -0.86, "N2": -1.42, "H3": 0.39}, "work_function_eV": {"clean": 4.74, "with_it": 4.5}, "d_band_centre_of_the_bonded_atoms_when_clean_eV": -2.67, "largest_move_of_a_slab_atom_Å": 0.37, "poses_and_their_eV_above_it_on_the_structures_mesh": [["C to 1 Ni and 2 Si; N to 1 Si", 0.0], ["C to 1 Ni and 1 Si; N to 1 Si", 0.09], ["C to 1 Ni and 1 Si", 0.31]], "structure_Å": "C1 0.00 0.00 0.87; N2 1.14 -0.66 1.40; H3 1.29 -0.75 2.41; Ni(s) 0.27 -0.16 -1.09; Si(s) -1.53 -1.06 0.17; Si(s) 0.15 1.85 0.17; Si(s) 2.10 -1.21 0.01"}, "run_times": ["a search for a fragment's poses with the learned potential PET-MAD (111 atoms): 193 s on 16 vCPUs (AMD EPYC).", "relaxations with a learned potential, and not DFT (111 atoms): 13 s on one shared H100.", "rev-vdW-DF2 relaxation of a slab, 4 runs (108 to 111 atoms): 33 to 352 s each on 16 vCPUs (AMD EPYC, Intel Xeon).", "rev-vdW-DF2 single point on a slab, with a search for lower electronic states, 4 runs (108 to 111 atoms): 26 to 751 s each on 16 vCPUs (AMD EPYC, Intel Xeon).", "r²SCAN+rVV10 single point on a slab, with a search for lower electronic states, 2 runs (108 to 111 atoms): 128 to 150 s each on 16 vCPUs (AMD EPYC).", "optB88-vdW single point on a slab, with a search for lower electronic states, 2 runs (108 to 111 atoms): 47 to 57 s each on 16 vCPUs (AMD EPYC).", "RPBE single point on a slab, with a search for lower electronic states, 2 runs (108 to 111 atoms): 45 to 200 s each on 16 vCPUs (AMD EPYC, Intel Xeon).", "rev-vdW-DF2 force constants of an adsorbate by finite differences in the DFT code (111 atoms): 373 s on 16 vCPUs (AMD EPYC)."]}